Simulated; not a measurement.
{"title": "Sc dissolved in Rh", "series": ["Guests in Rh, on the host's site", "Sc in elemental metals, on the host's site"], "method": "Plane-wave PAW DFT in our DFT code, in a neutral periodic cell of the ideal crystal, of fixed size, at 0 K, with no zero-point energy or spin–orbit coupling. The learned potential PET-OMat-S 1.0 proposed starting structures, and gives none of the values. r²SCAN relaxed them with quicker settings: a 2×2×2 k-mesh, a smearing of 0.2 eV, coarser grids, larger cores for a host's late metals, and plane waves that fade out around 390 eV. r²SCAN's energies are single points at those structures, on a 6×6×6 mesh (interpolated from a coarser one) with that cutoff at 450 eV and a search for lower electronic and magnetic states, and are extrapolated from a smearing of 0.1 eV to none. PBEsol, RPBE and optB86b-vdW gave single points on the coarse mesh, with spin only where r²SCAN has moments and with those structures stretched to each one's own lattice, and take r²SCAN's correction for the mesh.", "definitions": "A solution energy is that of putting one guest atom in the crystal, and is positive where that costs energy. The guest comes from hexagonal close-packed Sc. A removed host atom joins the host. A relaxation volume is by how much the defect would swell a free crystal, from the cell's pressure. The strain energy is roughly what that swelling would take off the solution energy, and hasn't been taken off. A route's highest saddle includes the making of any vacancy, and so is its activation energy in equilibrium, along its easiest direction. Routes and sites that aren't listed aren't compared, and may be lower.", "known_errors": "These solution energies haven't been checked against measurements. In metals, solutes' activation energies by vacancies were on average 6% off the measured ones, and their differences 74%. That misses our mark for the differences. In tests, a final mesh 1.6 times as dense moved 9 solution energies by 0.03 eV on average (0.9% of their size, and 0.06 eV at most). Cells of twice the size moved 15 solution energies by 0.05 eV on average (1.4% of their size, and 0.19 eV at most). VASP in our DFT code's place moved 9 solution energies by 0.01 eV on average (0.3% of their size, and 0.03 eV at most).", "host": {"name": "Rh", "structure": "face-centred cubic", "space_group": "Fm-3m (225)", "r²SCAN lattice constants, Å": [3.801, 3.801, 3.801], "r²SCAN bulk modulus, GPa": 280, "supercell": "108 sites, at least 11.4 Å from their images"}, "sites": {"on the Rh site": {"solution energy, eV": {"r²SCAN": -2.31, "PBEsol": -2.0, "RPBE": -2.03, "optB86b-vdW": -2.17}, "agreement": "r²SCAN, PBEsol, RPBE and optB86b-vdW put it from -2.31 to -2.00 eV, a spread of 13% of r²SCAN's value.", "in r²SCAN": {"guest's nearest atoms' distances, Å": {"Rh": [2.71, 2.71, 2.71, 2.71, 2.71, 2.71, 2.71, 2.71, 2.71, 2.71, 2.71, 2.71]}, "guest's Bader charge, e": 1.57, "guest's Bader volume, Å³": 8.8, "guest's moment, μB": 0.0, "relaxation volume, Å³": 4.2, "those distances in the perfect crystal, Å": {"Rh": [2.69, 2.69, 2.69, 2.69, 2.69, 2.69, 2.69, 2.69, 2.69, 2.69, 2.69, 2.69]}, "guest's distance from the site, Å": 0.0, "largest move of a host atom, Å": 0.03, "strain energy of the fixed cell, eV": 0.01, "atoms around the guest (x y z from it, Å)": "Rh 0.00 1.92 1.92; Rh 1.92 0.00 1.92; Rh 1.92 1.92 0.00; Rh -1.92 0.00 1.92; Rh 1.92 -1.92 0.00; Rh 0.00 1.92 -1.92; Rh 1.92 0.00 -1.92; Rh -1.92 1.92 0.00; Rh 0.00 -1.92 1.92; Rh -1.92 -1.92 0.00; Rh -1.92 0.00 -1.92; Rh 0.00 -1.92 -1.92"}}}, "compared": {"each route's highest saddle over the guest on its lowest site, eV": {"by vacancies": {"r²SCAN": 3.52, "PBEsol": 3.98, "RPBE": 3.25, "optB86b-vdW": 3.71}}}, "run_times": ["r²SCAN relaxation of the perfect supercell, in our DFT code (108 atoms): 53 s on 16 vCPUs (AMD EPYC).", "r²SCAN single points at the full cutoff, on the fine mesh with a search for lower electronic states, and on the coarse mesh, in our DFT code (108 atoms): 690 s on 16 vCPUs (AMD EPYC).", "single points in PBEsol, RPBE, optB86b-vdW, in our DFT code (108 atoms): 174 s on 8 vCPUs (AMD EPYC).", "relaxations of a reference crystal or molecule in each functional, in our DFT code, 4 runs (1 to 2 atoms): 6 to 20 s each on 8 vCPUs (AMD EPYC).", "a search for single sites' forms with the learned potential PET-OMat-S 1.0, which only proposes structures (108 atoms): 89 s on 4 vCPUs (AMD EPYC).", "r²SCAN relaxations of one site, in our DFT code (108 atoms): 44 s on 8 vCPUs (AMD EPYC).", "r²SCAN single points at the full cutoff, on the fine mesh with a search for lower electronic states, and on the coarse mesh, in our DFT code (108 atoms): 37 s on one H100.", "single points in PBEsol, RPBE, optB86b-vdW, in our DFT code (108 atoms): 14 s on one H100."]}